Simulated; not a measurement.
{"formula": "Zn2TeF8", "space_group": "C2/m", "property": "relaxed structure and formation energy", "method": {"name": "r²SCAN", "program": "dft", "known_error": "On oxides and halides in our tests, it missed measured formation enthalpies by 0.07 eV per atom and volumes by 1% on average. Its competing phases and elements may have used any of our builds. Put on one zero, their energies agreed within 0.13 meV per atom in nine of ten, but about one magnetic run in fifty ended in another state."}, "notes": ["A learned potential took the relaxation's first steps, and DFT finished it. No distortion of lower symmetry was looked for, except any that an order of spins or orbitals brings, so the crystal may be unstable against one.", "The values with spin–orbit coupling rest on a further run, with no atom moved. All the others leave it out.", "The hull is built from a list of measured and predicted phases of these elements, in the same method. Most of those were relaxed by a learned potential and then loosely by DFT, which in a few left the potential's cell as it was.", "A label such as F1 counts that element's sites, in the structure's order.", "The formation energy is relative to hcp Zn, trigonal Te and F₂ molecules.", "Our list of phases has no other structure of this formula, so none was compared.", "The gap of a halide in r²SCAN is typically 25 to 35% too narrow, by our tests."], "structure": {"cell": {"a": 9.653, "b": 7.119, "c": 4.197, "beta": 91.54}, "sites": [["Zn", "4i", 0.3835, 0, 0.7388], ["Te", "2a", 0, 0, 0], ["F", "4i", 0.1802, 0, 0.739], ["F", "4i", 0.4073, 0, 0.2459], ["F", "8j", 0.1016, 0.215, 0.2476]], "relaxed_in": "r²SCAN", "before_relaxation": {"source": "a calculated one from the Alexandria database", "space_group": "C2/m", "cell": {"a": 9.692, "b": 7.211, "c": 4.337, "beta": 92.38}, "sites": [["Zn", "4i", 0.383, 0, 0.7343], ["Te", "2a", 0, 0, 0], ["F", "4i", 0.1775, 0, 0.7395], ["F", "4i", 0.4075, 0, 0.2465], ["F", "8j", 0.1025, 0.2125, 0.2449]]}}, "values": {"formation_energy_eV_per_atom": -2.297, "energy_above_hull_meV_per_atom": 130, "cohesive_energy_eV_per_atom": 3.41, "band_gap_eV": 2.91, "gap_is_direct": false, "least_direct_gap_eV": 3.5, "density_g_per_cm3": 4.73, "volume_Å3_per_atom": 13.1, "magnetic_order": "none", "formation_energy_with_spin_orbit_eV_per_atom": -2.289, "band_gap_with_spin_orbit_eV": 2.84, "least_direct_gap_with_spin_orbit_eV": 3.43, "dimensions_of_bonding": 3, "is_polar": false, "nearest_neighbours_Å": {"Zn–F": 1.96, "Te–F": 2.08}, "neighbours": {"Zn": "6 F at 1.96 to 2.13 Å [ZnF₆ octahedron, angles 84 to 98°]", "Te": "6 F at 2.08 Å [TeF₆ octahedron, angles 83 to 97°]", "F1": "1 Zn at 1.96 Å and 1 Te at 2.08 Å (Zn–F–Te 148°)", "F2": "3 Zn (1 at 2.02, 1 at 2.09 and 1 at 2.13 Å)", "F3": "1 Zn at 2.03 Å and 1 Te at 2.08 Å (Zn–F–Te 141°)"}, "shortest_distances_of_other_pairs_Å": {"Zn–Zn": 3.05}, "lowest_mixture_of_other_formulas": [{"formula": "ZnF2", "space_group": "P4_2/mnm", "share_of_atoms": 0.545, "formation_energy_eV_per_atom": -2.591, "structure_is_from": "the Materials Project"}, {"formula": "TeF4", "space_group": "P2_12_12_1", "share_of_atoms": 0.455, "formation_energy_eV_per_atom": -2.231, "structure_is_from": "the Materials Project"}], "energy_above_that_mixture_meV_per_atom": 130}, "notes_on_the_results": {"notes": ["Through its 6 F, Zn shares edges with 2 Zn, and corners with 2 Zn (Zn–F–Zn 168°) and 3 Te. Through its 6 F, Te shares corners with 6 Zn.", "No moments survive from a start with parallel spins.", "The band gap is indirect, from the zone-boundary point k = (1, 0, −0.5) to the zone-boundary point k = (0, 0, 0.5). The least direct gap lies at the zone-boundary point k = (0, 0, 0.5). Here k is in the reciprocal axes of the conventional cell."]}, "run_times": {"relaxation_and_ground_state": ["The learned potential PET-MAD, first guess at the structure, which DFT may not use (11 atoms): 10 s on 4 vCPUs (AMD EPYC).", "r²SCAN single point, 3 runs (11 atoms): from 6 s (48 k-points) to 16 s (288 k-points) on 4 vCPUs (AMD EPYC), summing to 34 s.", "r²SCAN relaxation (11 atoms, 72 k-points, 6 steps): 14 s on 4 vCPUs (AMD EPYC).", "r²SCAN single point with band energies, 3 runs (11 atoms, 72 k-points): from 11 s (bands at 31 k-points) to 18 s (bands at 125 k-points) on 4 vCPUs (AMD EPYC), summing to 40 s.", "r²SCAN+SOC single point with band energies (11 atoms, 48 k-points, bands at 11 k-points): 6 s on 16 vCPUs (AMD EPYC).", "Together these used 8.1 vCPU-minutes."]}}